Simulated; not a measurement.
{"material": "amorphous Si₄₅As₂₅Se₃₀", "nominal_atomic_percent": {"As": 25.0, "Se": 30.0, "Si": 45.0}, "how_its_cells_were_made": "A learned potential (a NEP) cooled 6 melts of about 100 atoms (starting temperature 1200 K) at 0.7 K/ps, under 0.3 GPa, and another, PET-MAD, annealed them. VASP, in r²SCAN+rVV10 without spin, then relaxed each glass's atoms and volume at 0 K. The melts were cooled under a load, which was chosen to bring six trial glasses near their measured densities. So fast a quench leaves more disorder than a real glass has, and the composition may really crystallise or unmix.", "cell": "Number 4 of 6. One cell's values scatter about the glass's.", "atoms_in_the_cell": {"As": 26, "Se": 31, "Si": 46}, "structure": {"method": "A learned potential's quench, last relaxed in r²SCAN+rVV10 by our DFT code.", "cubic_cell_side_angstrom": 14.038, "positions_angstrom": {"As": [[12.81, 7.93, 9.8], [9.87, 0.59, 4.94], [13.29, 3.3, 9.21], [11.74, 5.98, 6.49], [1.24, 5.77, 7.7], [10.91, 9.62, 6.56], [6.92, 3.99, 11.28], [13.24, 1.23, 3.52], [0.4, 8.26, 4.64], [13.14, 2.23, 6.81], [1.77, 0.53, 7.14], [1.79, 3.16, 9.25], [0.39, 0.34, 11.22], [4.35, 10.04, 9.65], [12.28, 0.05, 7.73], [12.12, 12.56, 13.8], [10.74, 4.4, 4.85], [5.84, 0.33, 7.46], [13.96, 2.47, 1.57], [10.6, 7.67, 5.13], [2.12, 7.97, 8.23], [11.28, 12.29, 2.15], [8.65, 9.43, 1.81], [6.22, 10.09, 1.8], [9.88, 12.06, 12.83], [5.58, 0.11, 1.63]], "Se": [[7.28, 0.8, 10.86], [13.64, 9.43, 1.41], [3.97, 13.74, 4.56], [12.17, 6.19, 2.4], [8.58, 6.42, 13.16], [7.17, 10.24, 7.1], [5.04, 5.88, 8.36], [3.88, 6.82, 5.07], [8.74, 1.15, 13.89], [9.65, 4.04, 1.84], [5.13, 5.35, 0.53], [3.82, 3.22, 6.05], [9.33, 12.88, 8.23], [12.48, 6.86, 12.87], [12.2, 11.53, 10.51], [3.51, 10.36, 5.67], [6.94, 5.24, 3.56], [9.79, 4.49, 9.26], [10.73, 1.19, 11.04], [8.42, 7.02, 6.24], [1.33, 6.0, 1.07], [3.61, 2.46, 12.83], [12.27, 2.51, 13.89], [0.73, 4.38, 4.49], [6.3, 11.77, 12.54], [4.19, 8.75, 13.1], [2.87, 6.04, 11.53], [13.79, 11.72, 5.31], [1.33, 10.99, 12.59], [3.59, 13.69, 10.62], [7.5, 12.27, 4.17]], "Si": [[8.38, 4.87, 5.32], [9.12, 0.8, 9.46], [3.42, 5.35, 6.76], [7.78, 1.75, 4.59], [12.21, 9.03, 11.92], [5.12, 3.91, 9.65], [9.99, 9.77, 12.23], [3.37, 11.27, 7.79], [7.13, 12.3, 1.87], [6.12, 11.54, 10.24], [12.69, 1.07, 9.82], [10.8, 8.41, 8.65], [6.87, 6.35, 11.63], [13.3, 9.64, 6.24], [7.7, 3.23, 2.72], [13.95, 4.76, 2.38], [9.24, 6.6, 8.46], [6.25, 9.68, 13.51], [6.02, 8.83, 8.51], [7.49, 3.1, 6.54], [3.19, 3.82, 11.03], [13.29, 10.48, 13.43], [9.3, 2.62, 7.91], [10.85, 2.44, 6.17], [1.17, 11.34, 8.77], [0.16, 9.28, 8.4], [9.21, 9.41, 10.08], [6.16, 0.09, 3.96], [5.44, 2.69, 7.61], [0.32, 12.04, 10.82], [14.01, 6.18, 5.67], [7.59, 7.68, 9.82], [5.65, 13.73, 9.67], [9.24, 11.7, 1.07], [8.06, 11.13, 9.05], [13.46, 7.24, 0.81], [3.8, 13.42, 6.85], [6.84, 2.01, 0.86], [0.19, 12.81, 7.28], [4.78, 6.61, 12.68], [11.11, 0.57, 2.84], [2.42, 8.39, 5.94], [8.41, 8.68, 13.56], [5.62, 3.46, 13.33], [1.94, 0.84, 9.52], [10.44, 2.04, 1.14]]}}, "density": {"method": "The volume that VASP's r²SCAN+rVV10 gave after the learned potential's quench.", "known_error": "It was about 4% under the measured density in 32 chalcogenide glasses and films.", "g_per_cm3": 3.41}, "thermal_conductivity": {"method": "Calculated by the harmonic theory of Allen and Feldman, in r²SCAN+rVV10 without spin, by our plane-wave PAW DFT code. That relaxed the cell's atoms again at its volume, to 0.003 eV/Å, and found its force constants by perturbation theory, at 300 eV and Γ. They were interpolated to 4×4×4 wavevectors. The long-ranged forces of the Born charges are left out in this cell, where the filled and empty levels at that k-point, which may be a defect's, lie within 0.5 eV, and the levels there are smeared by 0.05 eV. A mode's diffusivity sums its couplings to the others by the heat flux, and we gave that sum's delta function a Gaussian's standard deviation of 0.61 meV, which is four spacings of the lower half of the modes. The modes have Bose–Einstein statistics, and the structure is frozen at every temperature. Anharmonicity, the long free paths of sound waves, any electrons' heat and a film's interfaces are left out.", "known_error": "It usually reads low, and it failed its check on changes. For about 35 chalcogenide glasses and films at room temperature, it gave a median of about 0.75 of the measured value, and 0.6 to 1.15 for eight in ten. Most bulk selenides read about 0.7, as did Ge₂Sb₂Te₅, the best-measured film, while one laboratory's films and two Te-rich glasses mostly read high. It followed the changes among bulk Ge–Ga–Se glasses, but among like tellurides it did worse than assuming none. Other temperatures are unchecked, and many such glasses soften or crystallise below 600 K.", "at_300_k_w_per_m_k": 0.196, "along_x_y_and_z_at_300_k_w_per_m_k": [0.197, 0.234, 0.156], "by_temperature_w_per_m_k": {"100 K": 0.157, "150 K": 0.176, "200 K": 0.186, "250 K": 0.192, "300 K": 0.196, "400 K": 0.2, "500 K": 0.202, "600 K": 0.203}}, "run_times": ["r²SCAN+rVV10 relaxation, perturbation theory and Allen–Feldman sums in our DFT code (103 atoms): 543 s on 16 vCPUs (AMD EPYC)."]}